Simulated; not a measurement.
{"formula": "Zn5SeS4", "space_group": "I-4m2", "property": "point defect", "of": {"defect": "S on Se's site"}, "method": {"name": "r²SCAN supercell at one k-point, searched from several starting structures in PBEsol, corrected for its size, and set against HSE06's band edges", "program": "VASP 6.6.1, with our DFT code for the band edges and the permittivity, and pydefect 0.10.1 for the correction", "known_error": "This sort of defect wasn't checked systematically, but donors' levels deeper than 0.1 eV were 0.4 eV from measured ones on average, and anion vacancies' 0.6 eV; formation energies were 0.5 eV off for Schottky and Frenkel pairs, nearly all in halides, and a like calculation of neutral oxygen vacancies was 0.8 eV off."}, "notes": ["An electron that might trap itself beside it wasn't sought. Only the nearest neighbours are listed, so longer bonds may be left out. HSE06 often makes so wide a gap too narrow, by a few tenths of an eV or, in the widest, by over 2 eV, so levels may lie further from one edge or both than is given, and one just inside the true gap may be missed. The edges' error also passes into the formation energies of charged states, and of those with a shallow or localised carrier.", "The remaining notes are on the crystal's structure and ground state.", "The gap in r²SCAN is typically 20 to 30% too narrow, by our tests."], "caution": "Some of these results are doubtful; see the notes after them.", "structure": {"cell": {"a": 3.851, "c": 27.201}, "sites": [["Zn", "2a", 0, 0, 0], ["Zn", "4e", 0, 0, 0.1957], ["Zn", "4e", 0, 0, 0.4022], ["Se", "2c", 0, 0.5, 0.25], ["S", "4f", 0, 0.5, 0.0489], ["S", "4f", 0, 0.5, 0.6468]], "relaxed_in": "r²SCAN", "starting_structure": "a calculated one from the Materials Project"}, "values": {"host_band_gap_eV": 3.05, "stable_charges": [0], "transition_levels": [], "formation_energy_with_fermi_level_at_valence_band_top_eV": {"0": -0.07}, "formation_energy_with_fermi_level_in_mid_gap_eV": -0.07, "growth_for_these_energies": {"favours_the_defect": "most", "chemical_potentials_from_elements_at_0_K_eV": {"S": -1.96, "Se": -1.7}, "in_equilibrium_with": ["the phases into which the crystal would decompose, in its place", "solid ZnS from the Materials Project", "solid ZnSe from the Materials Project"]}}, "ground_state": {"method": "r²SCAN", "program": "our DFT code", "energy_above_hull_meV_per_atom": 6, "magnetic_order": "none"}, "notes_on_the_results": {"notes": ["Charges from +2 to −2 were calculated, in a supercell of 90 atoms whose images lie 11.6 Å apart. There, at one mean-value k-point, away from Γ, VASP relaxed 16 defect structures with PBEsol, and then, with r²SCAN, the best at each charge that the defect held. A relaxation stops, often at its first step in the second functional, once it is predicted to gain under 4 meV more in the first or 8 meV in the second, and that gain is counted. One that runs out of steps may have up to 50 meV left. The size correction (after Kumagai and Oba) uses a static permittivity of 8.7.", "Aligned by the mean electrostatic potential, HSE06's valence-band top lies 0.41 eV below r²SCAN's, and its conduction-band bottom 0.20 eV above r²SCAN's, whose gap is 2.43 eV with the supercell's settings. Unless it is said below, a deep level stays put while those edges move, so its depth changes by that edge's shift.", "The defect is neutral at every Fermi level, with no level in the gap.", "At a charge of 0, it has 4 Zn at 2.34 Å, where Se had 4 Zn at 2.43 Å.", "These energies put the crystal 6 meV per atom above its competing phases of other formulas, which is within the functional's error, so it is taken as level with them, which narrows the chemical potentials' range or fixes them.", "With the Fermi level at the valence-band top, the formation energy is 1.31 eV at a charge of +2. By these runs that charge is never stable, and in a larger cell the defect may not keep it.", "When neutral it costs about nothing, so it mixes freely with the host."]}, "run_times": {"this_property": ["Our DFT code, r²SCAN single point (10 atoms, 49 k-points): 9 s on 4 vCPUs (AMD EPYC).", "Our DFT code, HSE06 single point (10 atoms, 49 k-points): 41 s on 16 vCPUs (AMD EPYC).", "Our DFT code, r²SCAN single point with band energies (10 atoms, 144 k-points, bands at 4 k-points): 14 s on 4 vCPUs (AMD EPYC).", "Our DFT code, r²SCAN DFPT Γ-point phonons, permittivity and Born charges with their ground state (10 atoms, 81 k-points, further k-points of its own for the field's response): 33 s on 16 vCPUs (AMD EPYC).", "pydefect, finite-size charge corrections, 13 runs: 2 to 4 s each on 4 vCPUs, summing to 33 s.", "Its runs, timed or not, include those on the perfect crystal, and any on an element, but not those behind its hull of competing phases."]}}